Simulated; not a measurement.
{"formula": "Nb4Fe5Zn", "space_group": "P4/mmm", "property": "relaxed structure and formation energy", "method": {"name": "r²SCAN", "program": "dft", "known_error": "On magnetic metals in our tests, it missed measured formation enthalpies by 0.08 eV per atom and volumes by 2% on average. Its competing phases and elements may have used any of our builds. Put on one zero, their energies agreed within 0.13 meV per atom in nine of ten, but about one magnetic run in fifty ended in another state."}, "notes": ["The hull is built from a list of measured and predicted phases of these elements, in the same method. Most of those were relaxed by a learned potential and then loosely by DFT, which in a few left the potential's cell as it was.", "In our tests the cohesive energies of 22 transition metals missed by 0.4 eV per atom on average, and a compound carries its elements' errors in proportion.", "The states at the Fermi level are averaged over about 0.1 eV.", "A label such as Nb1 counts that element's sites, in the structure's order.", "The formation energy is relative to bcc Nb, ferromagnetic bcc Fe and hcp Zn.", "Our list of phases has no other structure of this formula, so none was compared.", "r²SCAN puts the magnetic metals Cr, Fe and Co too low in energy beside many of their compounds, so one that has been made can seem unstable, most of all where that element is among its competing phases. In our tests, the formation energies of CoSb, Co₂P, Zr₂Co, HfCo₂, FeGe, FeSi and Cr₃Si lay about 0.1 to 0.2 eV per atom above measured ones, but those of Pt's alloys with Cr or Fe (CrPt₃, FePt, FePt₃ and Fe₃Pt) lay about as far below.", "r²SCAN can give a metal moments that are too large, or that the real one lacks, and can choose the wrong order."], "caution": "Some of these results are doubtful; see the notes after them.", "structure": {"cell": {"a": 3.084, "c": 14.878}, "sites": [["Nb", "2g", 0, 0, 0.1036], ["Nb", "2g", 0, 0, 0.3119], ["Fe", "1c", 0.5, 0.5, 0], ["Fe", "2h", 0.5, 0.5, 0.2072], ["Fe", "2h", 0.5, 0.5, 0.4072], ["Zn", "1b", 0, 0, 0.5]], "relaxed_in": "r²SCAN", "before_relaxation": {"source": "a guess, made by putting other elements into a known structure and scaling its cell", "space_group": "P4/mmm", "cell": {"a": 3.012, "c": 14.908}, "sites": [["Nb", "2g", 0, 0, 0.1005], ["Nb", "2g", 0, 0, 0.304], ["Fe", "1c", 0.5, 0.5, 0], ["Fe", "2h", 0.5, 0.5, 0.1986], ["Fe", "2h", 0.5, 0.5, 0.3897], ["Zn", "1b", 0, 0, 0.5]]}}, "values": {"formation_energy_eV_per_atom": 0.071, "energy_above_hull_meV_per_atom": 133, "cohesive_energy_eV_per_atom": 4.98, "band_gap_eV": 0.0, "states_at_fermi_level_per_eV_per_atom": 0.54, "unenhanced_sommerfeld_coefficient_mJ_per_K2_per_mol_of_atoms": 1.28, "density_g_per_cm3": 8.4, "volume_Å3_per_atom": 14.15, "magnetic_order": "antiferromagnetic", "kind_of_order_is_decided_in_this_method": false, "net_moment_μB_per_formula_unit": 0.0, "dimensions_of_bonding": 3, "is_polar": false, "nearest_neighbours_Å": {"Fe–Zn": 2.58, "Nb–Fe": 2.6}, "neighbours": {"Nb1": "8 Fe at 2.67 Å and 6 Nb (5 at 3.08 and 1 at 3.10 Å)", "Nb2": "8 Fe (4 at 2.60 and 4 at 2.68 Å), 1 Zn at 2.80 Å and 5 Nb (4 at 3.08 and 1 at 3.10 Å)", "Fe1": "8 Nb at 2.67 Å and 6 Fe at 3.08 Å", "Fe2": "8 Nb (4 at 2.67 and 4 at 2.68 Å) and 6 Fe (1 at 2.98 and 5 at 3.08 Å)", "Fe3": "4 Zn at 2.58 Å, 4 Nb at 2.60 Å and 2 Fe at 2.76 and 2.98 Å", "Zn": "8 Fe at 2.58 Å and 2 Nb at 2.80 Å"}, "shortest_distances_of_other_pairs_Å": {"Zn–Zn": 3.08}, "lowest_mixture_of_other_formulas": [{"formula": "Nb6Fe7", "space_group": "R-3m", "share_of_atoms": 0.606, "formation_energy_eV_per_atom": -0.033, "structure_is_from": "the Materials Project"}, {"formula": "NbFe5", "space_group": "F-43m", "share_of_atoms": 0.209, "formation_energy_eV_per_atom": -0.019, "structure_is_from": "Alexandria"}, {"formula": "Nb6Zn7", "space_group": "R-3m", "share_of_atoms": 0.186, "formation_energy_eV_per_atom": -0.204, "structure_is_from": "the Materials Project"}], "energy_above_that_mixture_meV_per_atom": 133}, "notes_on_the_results": {"notes": ["DFT reaches this structure both by itself and after a learned potential has taken the relaxation's first steps. No distortion of lower symmetry was looked for, except any that an order of spins or orbitals brings, so the crystal may be unstable against one.", "The magnetic order is undecided, since the lowest states are too close to rank with confidence.", "Against the structure on which the magnetic orders were first compared, the lowest one's relaxation strains the crystal by up to 1.0% and shifts atoms by up to 0.11 Å."]}, "run_times": {"relaxation_and_ground_state": ["The learned potential PET-OMat, first guess at the structure, which DFT may not use (10 atoms): 10 s on 4 vCPUs (AMD EPYC).", "r²SCAN single point, 4 runs (10 atoms, spin-polarised): from 27 s (64 k-points) to 60 s (256 k-points, light settings) on 4 vCPUs (AMD EPYC), summing to 2.7 min.", "r²SCAN relaxation, 5 runs (spin-polarised): from 19 s (10 atoms, 288 k-points, 7 steps) to 24 s (20 atoms, 144 k-points, 6 steps) on 16 vCPUs (AMD EPYC), summing to 1.8 min.", "r²SCAN relaxation (10 atoms, 128 k-points, spin-polarised, 8 steps): 37 s on 4 vCPUs (AMD EPYC).", "r²SCAN single point, 14 runs (10 atoms, 256 k-points, light settings): from 10 s to 28 s (spin-polarised) on 4 vCPUs (AMD EPYC), summing to 4.5 min.", "r²SCAN single point, 27 runs (spin-polarised): from 8 s (20 atoms, 128 k-points, light settings) to 38 s (40 atoms, 64 k-points, light settings) on 16 vCPUs, summing to 7.5 min.", "r²SCAN single point with band energies (20 atoms, 338 k-points, bands at 120 k-points, spin-polarised): 44 s on 16 vCPUs (AMD EPYC).", "Together these used 3.2 vCPU-hours."]}}